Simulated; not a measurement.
{"formula": "YTaO4", "space_group": "P2/c", "property": "an insulator's quasiparticle gap, as photoemission measures it", "method": {"name": "G₀W₀, starting from the crystal as relaxed in r²SCAN", "program": "dft", "settings": {"start": "PBE"}, "as_run": ["G₀W₀ from PBE, by the DFT code, on the structure that r²SCAN relaxed in the DFT code, with the screening's full dependence on frequency and without spin–orbit coupling or phonons."], "by_quantity": ["band gap, least direct gap: G₀W₀ from PBE"], "in_general": "One step of many-body perturbation theory corrects a starting functional's band edges for screened exchange and correlation. Excitons, phonons and spin–orbit coupling, which usually lower absorption edges, are left out. Started from r²SCAN it averaged 0.1 eV above 24 simple solids' measured gaps, and started from HSE06 0.3, scattering by 0.2. From r²SCAN, shallow filled d levels left gaps too narrow, by 1.4 eV in CuCl and 0.5 in ZnO, probably partly because our basis is incomplete. The DFT code calculates the quasiparticle levels. Our own scripts extrapolate them in plane waves and k-points, interpolate the corrections onto the crystal's denser bands, and for heavy atoms may estimate spin–orbit coupling from its effect in r²SCAN.", "caveats": ["One step of GW depends on its start. From PBE it usually leaves gaps too narrow, most with shallow filled d levels, or where it more than doubles PBE's gap."]}, "notes": ["G₀W₀ from PBE, by the DFT code, on the structure that r²SCAN relaxed in the DFT code, with the screening's full dependence on frequency and without spin–orbit coupling or phonons."], "caution": "Some of these results are doubtful; see the notes after them.", "structure": {"cell": {"a": 5.115, "b": 5.459, "c": 5.305, "beta": 96.46}, "sites": [["Y", "2e", 0, 0.234, 0.25], ["Ta", "2f", 0.5, 0.6947, 0.25], ["O", "4g", 0.2512, 0.0841, 0.5994], ["O", "4g", 0.2683, 0.4367, 0.9925]], "relaxed_in": "r²SCAN", "starting_structure": "a measured one from the Crystallography Open Database"}, "values": {"band_gap_by_G₀W₀_from_PBE_in_eV": 6.08, "least_direct_gap_by_G₀W₀_from_PBE_in_eV": 6.5, "excess_of_the_least_direct_gap_over_the_band_gap_by_G₀W₀_from_PBE_in_eV": 0.42}, "notes_on_the_results": {"notes": ["Band gap by G₀W₀: 6.08 eV, indirect, from Γ to a point near k = (0.34, 0.5, 0.36). The least direct gap is 6.50 eV, at a point near k = (0.27, 0.29, 0.29). Here k is in the reciprocal axes of the conventional cell.", "In PBE, G₀W₀'s two edge states lie 4.13 eV apart. With bare exact exchange in place of PBE's exchange and correlation they would lie 15.0 eV apart, so screening takes back 8.9 eV. The quasiparticles' weights Z are 0.76 at the top and 0.81 at the bottom.", "Convergence: 32 k-points, with the screening and the empty bands cut off at 100 eV, give an unconverged 5.72 eV. Extrapolating the mesh, from 16 and 32 points, changes that by +0.01 eV. Extrapolating the basis, by runs with harder PAW files and cutoffs of up to 260 eV on a coarser mesh, and by a remainder that is fitted to higher cutoffs in small cells, changes it by +0.36 eV. An edge lies between the mesh's points, where the correction is interpolated. The numerical error is about ±0.08 eV, mostly from the basis.", "Spin–orbit coupling narrows r²SCAN's gap by 0.02 eV."], "on_the_method": {"caveats": ["An edge lies between the mesh's points, where the correction is interpolated. The numerical error is about ±0.08 eV, mostly from the basis."], "uncertainty_of_the_calculation": {"band gap": "0.08 eV"}}}, "run_times": {"this_calculation": ["G₀W₀@PBE quasiparticle energies with their ground state, 6 runs (12 atoms): from 56 s (4 k-points, 382 bands, 100 eV screening cutoff) to 23 min (4 k-points, 1,463 bands, 260 eV screening cutoff) on 4 vCPUs, summing to 46 min.", "r²SCAN single point with band energies, 2 runs (12 atoms, 72 k-points): 8 s (bands at 3 k-points) and 10 s (bands at 10 k-points) on 4 vCPUs (AMD EPYC).", "r²SCAN+SOC single point with band energies (12 atoms, 72 k-points, with a search for the band edges over many further k-points): 7 s on 16 vCPUs (AMD EPYC).", "Together these used 3.1 vCPU-hours."]}}